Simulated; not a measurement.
{"formula": "GaSbTe2", "space_group": "R-3m", "property": "orbital make-up of the electronic states", "method": {"name": "r²SCAN+rVV10, with Löwdin's projections of the states", "program": "our DFT code", "known_error": "In our tests on 61 crystals, our DFT code and VASP agreed within 0.05 eV on a centre and 1 point on a share nine times in ten, but another choice of orbitals often changes a share by 10 to 60% of itself, and typically moves a centre by 0.1 eV, or by 0.3 for an early metal's d and 0.7 for a metal's p."}, "notes": ["Our DFT code projects the states on free atoms' orbitals, made orthogonal by Löwdin's method, and our own script averages over energy, so counts and shares are approximate.", "A shell's centre is the mean energy of the middle 80% of its filled states, over all its element's atoms, and its marks are the means around their 10% and 90% points. Its count includes its share of the bonds, so a formally empty shell has one too.", "Energies are from the Fermi level, and states are counted down to −17 eV. A shell may have gaps between its marks, so its centre is a mean and needn't be a level. Weight in a distant band can pull a mark far out, and the centre too.", "Densities of states are of both spins, and are converged to about 5%, except beside narrow peaks and in dips. Those at the Fermi level are averaged over about 0.1 eV, so beside a steep edge they take in its tail.", "The rest of the states lies in shells that aren't named, such as most elements' outer s, or in no orbital, as between the atoms.", "These states are calculated without spin–orbit coupling, which would split Sb 5p and Te 5p."], "caution": "The crystal's structure or ground state is in some doubt; see the notes after the results.", "structure": {"cell": {"a": 4.338, "c": 21.203}, "sites": [["Ga", "3a", 0, 0, 0], ["Sb", "3b", 0, 0, 0.5], ["Te", "6c", 0, 0, 0.2525]], "relaxed_in": "r²SCAN+rVV10", "starting_structure": "a calculated one from the Alexandria database"}, "values": {"filled_shells": {"Ga 4s": {"electrons_per_atom": 1.7, "centre_eV": -5.09, "lower_mark_eV": -8.6, "upper_mark_eV": -0.9}, "Ga 4p": {"electrons_per_atom": 1.6, "centre_eV": null, "lower_mark_eV": null, "upper_mark_eV": -1.5}, "Sb 5s": {"electrons_per_atom": 1.9, "centre_eV": -9.4, "lower_mark_eV": -12.8, "upper_mark_eV": -2.8}, "Sb 5p": {"electrons_per_atom": 2.8, "centre_eV": -4.13, "lower_mark_eV": null, "upper_mark_eV": -1.5}, "Te 5s": {"electrons_per_atom": 1.8, "centre_eV": -11.87, "lower_mark_eV": -13.2, "upper_mark_eV": -7.3}, "Te 5p": {"electrons_per_atom": 4.2, "centre_eV": -3.53, "lower_mark_eV": -7.0, "upper_mark_eV": -1.3}}, "states_at_the_fermi_level_per_eV_per_atom": 0.033, "mean_states_per_eV_per_atom_in_ranges_from_the_fermi_level": {"−1.5 to 0 eV": 0.33, "−0.3 to 0 eV": 0.034, "0 to 0.3 eV": 0.15, "0 to 1.5 eV": 0.58}, "shares_at_the_fermi_level_percent": {"Sb 5p": 45, "Ga 4p": 25, "Te 5p": 21, "Ga 4s": 4, "Te 5s": 2, "Sb 5s": 1, "the rest": 3}, "states_at_the_fermi_level_per_eV_per_atom_of_its_element": {"Ga 4s": 0.005, "Ga 4p": 0.033, "Sb 5s": 0.001, "Sb 5p": 0.06, "Te 5s": 0.001, "Te 5p": 0.014}}, "ground_state": {"method": "r²SCAN+rVV10", "program": "our DFT code", "energy_above_hull_meV_per_atom": 136, "magnetic_order": "none"}, "notes_on_the_results": {"notes": ["Part of Ga 4p lies far down, among the s bands, which pull its lower mark down to −12.5 eV, and can pull its centre too, which comes out at −5.05 eV, so neither is given as a value.", "Part of Sb 5p lies far down, among the s bands, which pull its lower mark down to −9.2 eV, so that isn't given as a value.", "Within 1.5 eV of the Fermi level the density of states, per eV and atom and averaged over about 0.1 eV, is highest (0.92) at +0.55 eV. Within 1.5 eV of the Fermi level it is lowest (0.012) at −0.05 eV.", "The remaining notes are on the crystal's structure and ground state.", "The ground state's bands, in r²SCAN+rVV10, touch or overlap only slightly, and that functional can close a real gap."]}, "run_times": {"this_property": ["Our DFT code, r²SCAN+rVV10 single point with density of states (4 atoms, 10×10×10 k-mesh, 18×18×18 k-mesh for the density of states): 17 s on 16 vCPUs (AMD EPYC)."]}}